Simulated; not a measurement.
{"film": "amorphous Ga₂O₃", "defect": "one H in an oxygen vacancy", "method": "Plane-wave PAW DFT in VASP 6.6.1, with the potentials In_d, Ga_d_GW, Zn, O and H, at 450 eV, in a periodic amorphous cell of about 72 metal atoms, made self-consistent at the one k-point (¼, ¼, ¼). Each run begins with a rough one in PBEsol, which in a charged cell gives a BRMIX warning, as it starts from neutral atoms. Every run is a single point at a structure that r²SCAN relaxed in our DFT code, in a cell that a learned potential had quenched. A defect's structure is a minimum from a search about one site. It needn't be the lowest there, nor its charge the stable one. The cell has one defect for about 100 O, and a uniform background cancels any charge. Its O are matched to the perfect film's by the least movement, which also names any vacant site, and a distance from the defect is from the nearest of that site and its H. r²SCAN and LAK are meta-GGAs, and HSE06 is a screened hybrid. A shift is a core electron's binding energy, as XPS sees it, less its element's mean in the perfect cell. An initial-state shift has no hole, and is that of the depth of r²SCAN's 1s level, for the metals too. A shift with the hole comes from the cost in total energy of taking an electron from one atom's O 1s, In 3d, Ga 2p or Zn 2p shell and out of the cell, while the valence electrons relax, without spin, and the atoms and the other core electrons are held. That cost less the 1s level's depth is set against its mean over eight O, or two atoms of that metal, drawn at random from the perfect cell, and the difference is added to the initial-state shift. A defect's cell is aligned with the perfect one on the levels of the half of the atoms that lie furthest from the defect. The atoms described are any hydroxyl's O, the nearest metal to any H on metal and, where electrons are trapped, the nearby metal or pair of metals whose spheres gain most s electrons in r²SCAN. Beside an H, those must also match the metals that hold the electrons in our DFT code. If that leaves no O or no metal, the most changed one is added, which is that within 4 Å whose 1s level the defect moves most, up or down. In, Ga and Zn count as bonded to O within 2.65, 2.35 and 2.5 Å, and to H within 2.45, 2.2 and 2.25, and H to O within 1.3.", "film's_making": "The film is modelled by 8 cubic, periodic and stoichiometric cells of 180 atoms, with no surface and no hydrogen of their own. A learned potential cooled each from a melt, at 10 K/ps from 1,900 to 700 K, at no pressure. r²SCAN relaxed the cells to zero pressure, though a cube keeps a shear stress of about 1 GPa, and aged them: it put a vacancy (neutral, and +2) or a proton at each O, or a hydride beside each metal atom, relaxed, undid that and relaxed again, and kept any form that was over 0.04 eV lower with no O–O or metal–metal bond. A wider search can still find lower ones. A sputtered or ALD film isn't made so, and its structure may differ.", "known_errors": "An initial-state shift can have the wrong sign beside a defect: in our first 450 or so defects, r²SCAN's hole added 0.4 to 1.0 eV at a hydroxyl, and took 0.3 to 1.0 eV from a metal with trapped electrons, 0.2 ± 0.1 from a hydride's metal and 0.1 ± 0.2 from an O beside a vacancy. Beside a charged defect that was alone, with no free carriers, the shifts would be roughly 0.2 eV higher for each positive charge and lower for each negative one, which can be 100% of them, and that isn't added. The few drawn atoms leave the zero of the shifts with a hole unsure by about 0.04 eV, or 8% of a shift of 0.5 eV. In five defects' cells, a cutoff of 600 eV or four k-points moved r²SCAN's shifts by at most 0.01 eV, or 2% of their mean size. Between gases, such shifts were within about 5% of those of PySCF with all electrons, though each metal had only two or three gases. No larger cell was tried, and no second code has repeated a film.", "lab_check": "Against hydroxyls' measured O 1s shifts in eight crystalline hydroxides and oxyhydroxides, r²SCAN's were 14% (0.16 eV) off on average, mostly too small, which passes our bar of 25%. LAK's and HSE06's were 12% off. In amorphous InGaZnO₄, ZnGa₂O₄ and ZnAl₂O₄, seven separations of O 1s from a metal's line, less the same in that metal's own oxide, were 92% (0.23 eV) off in r²SCAN, which misses that bar, though the sources themselves scatter by 0.1 to 0.3 eV. The shifts of metal–metal bonds in GaSe and InSe had the right sign and were 33% too small, but are too few for a test. No shift at a vacancy or a hydride was checked.", "series": "XPS shifts: single H atoms in oxygen vacancies in amorphous Ga₂O₃", "cell": {"name": "cell 7, site 166", "atoms_with_no_defect": "Ga72 O108", "side_Å": 12.8, "film's_density_g/cm³": 5.26}, "charge": "+1", "hydrogen_is": "H on metal", "metals_about_the_vacant_site_in_the_perfect_film": "Ga3", "atoms_within_4_Å_of_the_defect_or_described_below,_by_their_numbers_in_this_cell,_xyz_in_Å": "the vacant site: 0.13 -0.29 -0.31; H 179: 0.00 0.00 0.00; Ga 7: 0.73 -0.29 1.49; Ga 64: -1.64 0.31 -0.37; Ga 42: 1.24 -0.74 -2.13; O 136: 0.04 0.74 -2.37; O 165: -2.38 -0.62 1.00; O 102: 1.60 -2.30 -1.21; O 103: 2.46 -0.68 1.08; O 153: 0.82 1.34 2.30; O 151: -2.13 -0.47 -1.97; O 154: -0.13 -1.68 2.27; O 167: -1.97 2.14 -0.42; O 97: -1.48 -2.90 -0.13; O 122: 2.61 0.54 -1.97; Ga 53: 0.17 -3.43 -0.68; Ga 2: 1.45 2.01 -2.37; Ga 20: -1.84 -2.41 1.67; O 170: 1.27 3.29 -1.08; O 88: 0.97 -1.50 -3.79; Ga 31: -1.45 0.58 -3.63; Ga 28: 2.58 1.94 2.09; O 83: -1.72 2.43 2.61", "atoms": [{"line": "O 1s of atom 136", "is": "the most changed O within 4 Å", "neighbours_(and_how_many_O_each_metal_has)": "Ga at 1.90 Å (4 O), Ga at 1.93 Å (4 O), Ga at 1.96 Å (5 O)", "from_the_defect_Å": 2.3, "in_the_perfect_film": "Ga at 1.84 Å (4 O), Ga at 1.87 Å (5 O), Ga at 2.06 Å (5 O)", "moved_from_there_Å": 0.26, "initial-state_shift_in_r²SCAN_eV": 0.62, "of_which_the_change_from_the_perfect_film_eV": 0.96, "shift_with_the_hole_eV": {"r²SCAN": 0.43, "LAK": 0.43, "HSE06": 0.45}}, {"line": "Ga 2p of atom 7", "is": "the nearest metal to an H on metal", "neighbours": "O at 1.81, 1.82 and 1.83 Å; H at 1.68 Å; nearest metal Ga at 2.96 Å", "from_the_defect_Å": 1.68, "in_the_perfect_film": "O at 1.81, 1.82, 1.82 and 1.85 Å; nearest metal Ga at 2.98 Å", "moved_from_there_Å": 0.19, "initial-state_shift_in_r²SCAN_eV": 0.34, "of_which_the_change_from_the_perfect_film_eV": 0.65, "shift_with_the_hole_eV": {"r²SCAN": 0.18, "LAK": 0.15, "HSE06": 0.19}}], "other_atoms_within_4_Å": {"columns": "the atom (and its neighbours), its distance from the defect in Å, its initial-state shift in r²SCAN, and the change in that from the perfect film, in eV", "rows": ["Ga 64 (3 O and 1 H, was 4 O) 1.71 0.56 0.71", "Ga 42 (4 O, was 5 O) 2.18 0.80 0.68", "O 165 (Ga3) 2.65 -0.29 0.14", "O 102 (Ga3) 2.65 0.65 0.58", "O 103 (Ga3) 2.74 -0.30 0.15", "O 153 (Ga3) 2.79 0.16 -0.01", "O 151 (Ga3) 2.81 0.36 0.34", "O 154 (Ga3) 2.83 0.16 0.13", "O 167 (Ga3) 2.93 0.59 0.12", "O 97 (Ga3) 3.07 -0.58 0.04", "O 122 (Ga3) 3.10 0.68 0.32", "Ga 53 (4 O) 3.16 0.03 0.08", "Ga 2 (4 O) 3.36 0.44 0.28", "Ga 20 (6 O) 3.46 -0.56 -0.01", "O 170 (Ga3) 3.69 0.52 0.10", "O 88 (Ga3) 3.77 0.31 0.18", "Ga 31 (5 O) 3.78 0.37 0.39", "Ga 28 (4 O) 3.85 -0.20 -0.03", "O 83 (Ga3) 3.96 -0.28 -0.23"]}, "initial-state_shifts_in_r²SCAN_of_the_cell's_107_O": {"mean_change_from_the_perfect_film_of_the_13_within_4_Å_eV": 0.22, "greatest_eV": {"here": 0.88, "at_the_same_sites_in_the_perfect_film": 0.9}, "number_over_+0.8_eV": {"here": 3, "at_the_same_sites_in_the_perfect_film": 2}}, "rough_addition_to_the_shifts_beside_the_defect_if_it_were_alone,_with_no_background_or_free_carriers,_as_a_point_charge_in_the_film's_calculated_static_permittivity_eV": 0.24, "mean_seconds_for_one_hole_on_16_vCPUs,_with_the_last_two_starting_from_r²SCAN's_orbitals": {"the start in PBEsol": 244, "r²SCAN": 352, "LAK": 336, "HSE06": 2470}, "run_times": ["r²SCAN ground state, with core levels and field gradients, in VASP, 2 runs (180 atoms): 537 to 1,113 s each on 16 vCPUs (AMD EPYC, Intel Xeon).", "single points with a core hole in r²SCAN, then LAK, then HSE06, in VASP, 2 runs (180 atoms): 3,344 to 3,464 s each on 16 vCPUs (AMD EPYC).", "LAK ground state, with core levels and field gradients, in VASP (180 atoms): 796 s on 16 vCPUs (Intel Xeon).", "HSE06 ground state, with core levels and field gradients, in VASP (180 atoms): 3,275 s on 16 vCPUs (AMD EPYC)."]}